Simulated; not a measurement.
{"material": "amorphous SiO₂/largely crystalline HfO₂ with an oxide layer of 75% Sr and 25% B", "family": "dipole layers between amorphous silica and largely crystalline hafnia", "design": {"dopant": "B", "codopant": "Sr", "share": 75}, "added_cations_1e14_per_cm2": {"B": 1.81, "Sr": 5.44}, "method": "Learned potentials made this structure. NEP89 quenched the two films, and PET-MAD relaxed them, and then, with every mass set to 25 u, melted the middle of the stack at 5000 K, held it at 3200 K for 4.5 ps, cooled it to 1400 K in 9 ps and then to 100 K, and relaxed it. r²SCAN at 500 eV (PAW, Γ point, dipole correction) then relaxed it for up to 12 steps, towards 0.12 eV/Å. Atoms tagged 0 stayed where the potentials put them, and those tagged 2 moved as one body. The undoped stacks' and crystalline oxides' values were calculated beforehand in the DFT code, with the same PAW files. A threshold shift is the vacuum step of a blank, which is the same stack with a layer of HfO₂, less this stack's.", "check_against_measurements": "This method missed its check: for six elements, differences between mean shifts were 0.32 V off, where 0.25 was allowed and predicting no change gives 0.44. That supports a large change's direction, and not its size. The other quantities are unchecked. No measured shift was compared for B. Measured with Sr alone, in other stacks: the most negative of five caps of unknown dose (Kirsch et al., Applied Physics Letters, 2008), whose shifts were 0.25 to 0.6 V in size (Sivasubramani et al., VLSI Symposium 2007).", "limits": "There is no silicon channel, gate metal or fixed charge, and the layer was put at the interface by hand. The potentials have no explicit long-range electrostatics. PET-MAD's energies favour large dipoles more than r²SCAN's do, so it probably exaggerates differences between layers. The slab's free faces can set its gap. The melt's height is fixed by an assumed volume for each oxide, which the added thickness mostly repeats.", "note": "This is one small glass. Its step scatters from glass to glass by 0.6 to 1.2 V, depending on the layer, so only the mean of many is a prediction. A state's shares are as the DFT code divides it among the atoms, and another division would give other shares.", "zero_of_the_shifts": "The blank only adds HfO₂ to HfO₂, which should shift nothing, yet its vacuum step lies 0.26 ± 0.05 V from that of the stack with no layer, for an unknown cause. So the zero of these shifts is unsure by about that much, and those from the blank were mostly more negative than the measured ones.", "threshold_shift_of_all_cells_V": {"mean": -0.932, "standard_error": 0.089, "cells": 127, "mean_from_the_stack_with_no_layer": -0.661}, "r2SCAN": {"vacuum_step_hafnia_less_silica_eV": -1.239, "slab_gap_eV": 4.222, "highest_filled_state_shares": {"O": 0.95, "Si": 0.02, "Hf": 0.01, "Sr": 0.02, "B": 0.01}, "lowest_empty_state_shares": {"O": 0.4, "Si": 0.0, "Hf": 0.6, "Sr": 0.0, "B": 0.0}, "threshold_shift_V": -0.623, "largest_force_left_eV_per_angstrom": 0.059, "dopants": {"B": {"effective_coordination_number": 2.83, "oxygen_bond_angstrom": 1.372, "share_of_its_oxygens_on_Si": 0.33, "share_of_its_oxygens_on_Hf": 0.33}, "Sr": {"effective_coordination_number": 5.32, "oxygen_bond_angstrom": 2.516, "share_of_its_oxygens_on_Si": 0.48, "share_of_its_oxygens_on_Hf": 0.48}}, "Si_O_Si_bridges": 45, "oxygens_on_one_Si": 7, "O_O_bonds": 0}, "structure_from_the_learned_potentials": {"cell_angstrom": [10.5, 10.5, 29.0], "elements": "O O O O Si O Si O O O O O Si O O Si Si Si O Si Si O O O Si O Si O O Si O O O Si O O O O O Si Si O O Si O O O O O Si Si O O O O O O Si Si O Si O O O Si Si O O Si O O Si O Hf Hf O O O O O O O O O O O O Hf O O Hf Hf O O O Hf Hf O O Hf O Hf Hf O Hf Hf Hf Hf O O Hf O Hf O O O O O O O O O O Hf O O O O Hf Hf Hf Hf O O O O Hf O Hf O O Hf O O Sr O Sr O O Sr Sr B O Sr O O O O O B Sr", "tags": "01001111001000010100011011110001001000001110110010001011111100011010110121211222221112211222122211121112112111222212111121112122211212222221211111111111111111111", "positions_angstrom": [[7.958, 3.794, 7.728], [6.264, 8.817, 10.138], [5.118, 6.359, 5.428], [9.864, 5.05, 6.177], [3.054, 9.371, 9.761], [0.684, 3.138, 9.838], [3.47, 4.236, 11.059], [7.173, 2.553, 12.122], [9.252, 0.925, 7.879], [0.346, 1.408, 5.746], [6.465, 3.548, 9.762], [6.62, 9.999, 7.742], [1.799, 3.466, 8.69], [5.679, 4.941, 7.516], [5.818, 0.955, 5.569], [2.048, 8.825, 13.691], [1.825, 1.175, 6.424], [6.604, 7.4, 10.837], [1.164, 7.209, 6.635], [4.845, 2.131, 6.119], [5.746, 4.946, 5.884], [7.668, 4.948, 11.635], [5.848, 0.32, 12.084], [1.703, 10.051, 6.429], [0.774, 3.131, 11.44], [5.279, 6.599, 11.156], [9.191, 5.54, 11.791], [4.929, 3.836, 11.695], [5.318, 7.782, 7.757], [0.31, 5.913, 7.209], [3.46, 8.271, 6.083], [2.338, 3.352, 11.89], [8.858, 8.914, 8.908], [5.643, 9.071, 8.691], [3.479, 8.29, 10.867], [2.117, 8.838, 8.508], [7.311, 4.863, 5.419], [4.976, 3.59, 5.367], [1.847, 2.175, 7.712], [2.095, 8.552, 6.909], [8.98, 7.325, 9.371], [0.916, 9.704, 12.696], [7.954, 0.664, 10.324], [9.296, 1.217, 6.25], [1.157, 8.378, 14.976], [3.204, 3.797, 9.495], [4.357, 10.012, 9.009], [9.771, 6.56, 8.234], [7.488, 6.741, 9.62], [6.4, 3.652, 8.2], [5.002, 7.804, 6.157], [8.697, 2.614, 5.674], [10.306, 4.33, 12.01], [8.28, 0.032, 5.7], [10.38, 10.399, 10.156], [8.238, 0.504, 13.133], [3.036, 5.707, 11.432], [9.022, 0.018, 9.262], [7.33, 0.875, 11.866], [2.337, 7.424, 12.905], [6.719, 10.214, 6.104], [3.318, 1.574, 5.846], [5.481, 2.404, 7.63], [0.521, 1.636, 12.0], [0.859, 0.156, 11.378], [8.514, 4.124, 6.231], [2.339, 0.099, 10.639], [6.064, 8.851, 5.48], [6.544, 3.794, 11.318], [7.49, 7.727, 12.181], [1.253, 4.799, 7.941], [3.812, 7.066, 12.006], [6.269, 2.462, 21.809], [8.898, 9.302, 19.391], [7.734, 2.46, 23.201], [9.899, 9.658, 17.706], [10.374, 4.224, 20.018], [1.016, 5.963, 21.812], [1.016, 9.467, 21.809], [1.019, 2.466, 21.818], [8.992, 9.476, 21.611], [3.78, 7.716, 23.568], [7.092, 1.882, 18.755], [9.896, 2.605, 17.983], [1.408, 3.498, 16.237], [6.586, 4.208, 23.631], [3.743, 9.477, 21.612], [0.577, 0.802, 18.168], [5.546, 4.391, 15.424], [3.778, 4.214, 23.578], [5.156, 7.711, 22.102], [7.738, 5.96, 23.2], [1.826, 2.228, 19.045], [1.341, 7.715, 23.621], [8.994, 2.464, 21.619], [5.15, 0.713, 22.101], [4.948, 6.259, 15.354], [4.704, 9.424, 17.799], [7.977, 7.389, 18.675], [10.4, 0.716, 22.103], [4.603, 0.737, 19.851], [6.165, 7.928, 17.954], [3.601, 9.287, 19.477], [6.591, 7.711, 23.627], [3.995, 5.968, 19.381], [5.905, 0.711, 17.736], [7.739, 9.464, 23.198], [3.701, 3.555, 16.042], [9.852, 0.674, 19.894], [2.013, 10.003, 18.591], [2.488, 5.963, 23.198], [6.266, 9.462, 21.812], [2.487, 2.464, 23.206], [9.026, 4.215, 23.575], [4.69, 7.02, 13.491], [1.334, 0.713, 23.63], [0.796, 1.185, 16.175], [4.427, 2.263, 17.54], [2.673, 7.465, 19.228], [7.091, 9.729, 18.643], [9.025, 0.712, 23.576], [10.154, 7.768, 19.991], [4.872, 4.178, 20.034], [3.757, 2.587, 19.439], [6.583, 0.713, 23.627], [3.357, 9.708, 13.868], [3.776, 0.716, 23.574], [1.338, 4.217, 23.633], [10.403, 7.716, 22.099], [8.609, 2.737, 19.533], [9.168, 5.963, 19.443], [10.402, 4.212, 22.107], [6.153, 7.769, 15.976], [8.993, 5.966, 21.615], [9.03, 7.717, 23.568], [3.746, 5.961, 21.615], [2.487, 9.468, 23.196], [3.743, 2.468, 21.62], [5.15, 4.209, 22.106], [10.45, 5.749, 17.857], [6.267, 5.959, 21.816], [0.905, 4.019, 18.221], [5.147, 7.73, 19.924], [7.837, 4.52, 19.374], [3.744, 1.22, 12.654], [9.197, 6.336, 13.221], [7.555, 2.608, 14.749], [4.979, 6.259, 17.676], [8.39, 8.302, 14.303], [1.126, 7.902, 17.44], [9.806, 10.182, 14.766], [8.36, 7.503, 13.279], [9.985, 2.776, 14.943], [1.123, 5.702, 14.24], [6.603, 0.732, 15.935], [3.111, 5.556, 15.614], [9.706, 6.66, 10.724], [3.545, 2.516, 14.549], [2.848, 4.504, 18.483], [0.515, 2.478, 15.731], [6.099, 9.419, 14.141]]}, "structure_after_r2SCAN": {"cell_angstrom": [10.5, 10.5, 29.0], "elements": "O O O O Si O Si O O O O O Si O O Si Si Si O Si Si O O O Si O Si O O Si O O O Si O O O O O Si Si O O Si O O O O O Si Si O O O O O O Si Si O Si O O O Si Si O O Si O O Si O Hf Hf O O O O O O O O O O O O Hf O O Hf Hf O O O Hf Hf O O Hf O Hf Hf O Hf Hf Hf Hf O O Hf O Hf O O O O O O O O O O Hf O O O O Hf Hf Hf Hf O O O O Hf O Hf O O Hf O O Sr O Sr O O Sr Sr B O Sr O O O O O B Sr", "tags": "01001111001000010100011011110001001000001110110010001011111100011010110121211222221112211222122211121112112111222212111121112122211212222221211111111111111111111", "positions_angstrom": [[7.958, 3.794, 7.728], [6.277, 8.817, 10.127], [5.118, 6.359, 5.428], [9.864, 5.05, 6.177], [3.038, 9.411, 9.737], [0.667, 3.141, 9.814], [3.43, 4.278, 11.027], [7.151, 2.599, 12.077], [9.252, 0.925, 7.879], [0.346, 1.408, 5.746], [6.424, 3.55, 9.756], [6.62, 9.999, 7.742], [1.799, 3.466, 8.69], [5.679, 4.941, 7.516], [5.818, 0.955, 5.569], [2.004, 8.85, 13.581], [1.825, 1.175, 6.424], [6.574, 7.372, 10.788], [1.164, 7.209, 6.635], [4.845, 2.131, 6.119], [5.746, 4.946, 5.884], [7.596, 4.998, 11.607], [5.758, 0.429, 11.916], [1.703, 10.051, 6.429], [0.733, 3.166, 11.418], [5.228, 6.585, 11.033], [9.128, 5.557, 11.76], [4.88, 3.885, 11.689], [5.318, 7.782, 7.757], [0.31, 5.913, 7.209], [3.46, 8.271, 6.083], [2.284, 3.429, 11.862], [8.858, 8.914, 8.908], [5.643, 9.071, 8.691], [3.467, 8.354, 10.846], [2.117, 8.838, 8.508], [7.311, 4.863, 5.419], [4.976, 3.59, 5.367], [1.847, 2.175, 7.712], [2.095, 8.552, 6.909], [8.962, 7.329, 9.353], [0.875, 9.707, 12.587], [7.889, 0.72, 10.223], [9.296, 1.217, 6.25], [1.08, 8.442, 14.851], [3.207, 3.773, 9.477], [4.357, 10.012, 9.009], [9.771, 6.56, 8.234], [7.471, 6.731, 9.567], [6.4, 3.652, 8.2], [5.002, 7.804, 6.157], [8.697, 2.614, 5.674], [10.237, 4.352, 11.946], [8.28, 0.032, 5.7], [10.331, 10.443, 10.124], [8.161, 0.478, 12.982], [2.983, 5.762, 11.298], [8.981, 0.026, 9.235], [7.258, 0.933, 11.751], [2.286, 7.434, 12.824], [6.719, 10.214, 6.104], [3.318, 1.574, 5.846], [5.481, 2.404, 7.63], [0.51, 1.664, 11.974], [0.83, 0.198, 11.313], [8.514, 4.124, 6.231], [2.303, 0.156, 10.561], [6.064, 8.851, 5.48], [6.484, 3.836, 11.301], [7.43, 7.712, 12.143], [1.253, 4.799, 7.941], [3.762, 7.098, 11.915], [6.089, 2.693, 21.495], [8.739, 9.534, 19.093], [7.553, 2.691, 22.888], [9.732, 9.897, 17.397], [10.223, 4.454, 19.706], [0.835, 6.194, 21.499], [0.836, 9.698, 21.495], [0.838, 2.696, 21.505], [8.811, 9.706, 21.298], [3.6, 7.947, 23.254], [6.971, 2.086, 18.419], [9.74, 2.828, 17.65], [1.295, 3.704, 15.952], [6.406, 4.439, 23.317], [3.563, 9.708, 21.299], [0.427, 1.022, 17.867], [5.479, 4.499, 15.225], [3.598, 4.445, 23.265], [4.976, 7.942, 21.789], [7.558, 6.19, 22.887], [1.658, 2.454, 18.744], [1.161, 7.946, 23.307], [8.814, 2.694, 21.306], [4.97, 0.944, 21.787], [4.898, 6.374, 15.196], [4.546, 9.627, 17.506], [7.839, 7.627, 18.403], [10.22, 0.946, 21.79], [4.45, 0.958, 19.566], [6.022, 8.145, 17.707], [3.444, 9.512, 19.178], [6.411, 7.941, 23.313], [3.829, 6.18, 19.094], [5.737, 0.905, 17.452], [7.558, 9.695, 22.884], [3.594, 3.708, 15.8], [9.698, 0.908, 19.586], [1.858, 10.235, 18.306], [2.308, 6.194, 22.884], [6.085, 9.693, 21.499], [2.306, 2.695, 22.893], [8.846, 4.445, 23.261], [4.674, 7.125, 13.338], [1.154, 0.943, 23.316], [0.667, 1.401, 15.88], [4.287, 2.446, 17.295], [2.525, 7.688, 18.958], [6.932, 9.945, 18.367], [8.845, 0.943, 23.262], [10.012, 7.999, 19.672], [4.711, 4.397, 19.73], [3.586, 2.808, 19.159], [6.403, 0.944, 23.313], [3.299, 9.748, 13.76], [3.596, 0.946, 23.261], [1.157, 4.447, 23.319], [10.223, 7.946, 21.786], [8.461, 2.956, 19.207], [9.016, 6.182, 19.125], [10.222, 4.443, 21.793], [6.089, 7.922, 15.762], [8.813, 6.196, 21.302], [8.85, 7.947, 23.255], [3.565, 6.191, 21.301], [2.307, 9.698, 22.883], [3.563, 2.698, 21.307], [4.97, 4.44, 21.792], [10.291, 5.955, 17.531], [6.087, 6.189, 21.502], [0.751, 4.234, 17.919], [4.987, 7.947, 19.634], [7.698, 4.739, 19.013], [3.666, 1.258, 12.547], [9.117, 6.332, 13.199], [7.472, 2.8, 14.644], [4.85, 6.451, 17.416], [8.357, 8.335, 14.239], [0.938, 8.11, 17.251], [9.737, 10.236, 14.596], [8.303, 7.514, 13.238], [9.904, 3.037, 14.622], [0.96, 5.8, 14.207], [6.441, 0.891, 15.665], [3.053, 5.694, 15.384], [9.663, 6.694, 10.724], [3.422, 2.621, 14.359], [2.69, 4.722, 18.197], [0.407, 2.691, 15.421], [6.058, 9.501, 13.935]]}, "run_times": ["melt and quench of 2 cells with the learned potential PET-MAD, 64 runs (161 atoms): 2,542 to 6,473 s each on 4 vCPUs (AMD EPYC, Intel Xeon).", "r²SCAN relaxation, 127 runs (161 atoms): 115 to 875 s each on 16 vCPUs (AMD EPYC, Intel Xeon).", "HSE06 single point, 4 runs (161 atoms): 391 to 465 s each on 16 vCPUs (AMD EPYC)."]}